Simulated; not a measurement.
{"formula": "La3Mg4Ga4", "space_group": "Immm", "property": "plasma frequency and Fermi velocity", "method": {"name": "r²SCAN", "program": "The DFT code and BoltzTraP2 26.3.1", "known_error": "In our tests on 28 metals, its plasma frequencies missed the measured ones by 13% in the median and were mostly too high, most of all in the magnets Fe and FeSn, at 1.7 and 2.6 times the measured."}, "notes": ["BoltzTraP2 interpolated the bands from 965 irreducible k-points. The sums over the Fermi surface are at 300 K, without spin–orbit coupling. The plasma frequency is Drude's, unscreened. All electrons are taken to have one mean free path λ, which isn't calculated. Correlations that make electrons heavier are left out."], "structure": {"cell": {"a": 4.645, "b": 7.434, "c": 15.411}, "sites": [["La", "2a", 0, 0, 0], ["La", "4j", 0.5, 0, 0.3783], ["Mg", "8l", 0, 0.3047, 0.3284], ["Ga", "4h", 0, 0.1802, 0.5], ["Ga", "4i", 0, 0, 0.2177]], "relaxed_in": "r²SCAN", "starting_structure": "a calculated one from the Alexandria database"}, "values": {"plasma_frequency_eV": 2.39, "rms_fermi_velocity_1e5_m_per_s": 4.09, "resistivity_times_mean_free_path_1e-16_ohm_m2": 38.0, "lowest_plasma_frequency_eV": 1.5, "highest_plasma_frequency_eV": 3.01, "resistivity_times_mean_free_path_along_best_axis_1e-16_ohm_m2": 25.0, "resistivity_times_mean_free_path_along_worst_axis_1e-16_ohm_m2": 76.8}, "ground_state": {"method": "r²SCAN", "program": "dft", "energy_above_hull_meV_per_atom": 8, "magnetic_order": "none"}, "notes_on_the_results": {"notes": ["The plasma frequency is 3.01 eV along a, 2.42 along c and 1.50 along b, with a root mean square of 2.39. On their own k-mesh, these sums have 0.32 states per eV and atom at the Fermi level.", "The resistivity times λ is 25.0 × 10⁻¹⁶ Ω m² along a, 38.7 along c and 76.8 along b, with a harmonic mean of 38.0."]}, "run_times": {"this_property": ["r²SCAN single point with band energies, 7 runs (11 atoms, 200 k-points): from 10 s (bands at 65 k-points) to 43 s (bands at 965 k-points) on 16 vCPUs (AMD EPYC), summing to 2.6 min.", "BoltzTraP2, band interpolation and Boltzmann transport, 4 runs (11 atoms, 7 bands): from 4 s (65 irreducible k-points) to 11 s (965 irreducible k-points) on 4 vCPUs (AMD EPYC), summing to 24 s.", "Together these used 43 vCPU-minutes."]}}